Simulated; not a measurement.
{"formula": "Y2Ni3AgSn4", "space_group": "P-4m2", "property": "Mössbauer parameters", "of": {"nucleus": "119Sn"}, "method": {"name": "r²SCAN", "program": "dft", "known_error": "In our tests its isomer shifts missed 27 measured ones by 0.12 mm/s on average, and its splittings were typically a quarter off, and too large for tin(II)."}, "notes": ["The parameters are for atoms at rest. Velocities are for the γ ray of 23.87 keV. The splitting has the sign of eQVzz, for the excited level's tabulated quadrupole moment Q of −132 mb (Stone, IAEA, INDC(NDS)-0833, 2021). A site's number counts its element's sites in the structure's order.", "The isomer shift is against CaSnO₃ or SnO₂, from the density at the nucleus by a straight line that is fitted to the measured shifts of 27 sites. How well it ranks similar crystals hasn't been tested.", "Spin–orbit coupling is left out, which can move the gradients at and beside Sn. In our tests it moved some heavy elements' by next to nothing, and Bi's in Bi₂Se₃ by over half."], "structure": {"cell": {"a": 4.37, "c": 10.466}, "sites": [["Y", "2g", 0, 0.5, 0.2508], ["Ni", "1a", 0, 0, 0], ["Ni", "2g", 0, 0.5, 0.6229], ["Ag", "1b", 0.5, 0.5, 0], ["Sn", "1c", 0.5, 0.5, 0.5], ["Sn", "1d", 0, 0, 0.5], ["Sn", "2g", 0, 0.5, 0.8566]], "relaxed_in": "r²SCAN", "starting_structure": "a guess, made by putting other elements into a known structure and scaling its cell"}, "values": {"sites": {"Sn1": {"isomer_shift_mm_per_s": 1.6, "quadrupole_splitting_mm_per_s": 0.81, "Vzz_1e21_V_per_m2": -9.71, "asymmetry": 0, "Vzz_axis": "along c"}, "Sn2": {"isomer_shift_mm_per_s": 1.61, "quadrupole_splitting_mm_per_s": 0.84, "Vzz_1e21_V_per_m2": -10.1, "asymmetry": 0, "Vzz_axis": "along c"}, "Sn3": {"isomer_shift_mm_per_s": 1.67, "quadrupole_splitting_mm_per_s": -0.2, "Vzz_1e21_V_per_m2": 2.38, "asymmetry": 0.16, "Vzz_axis": "at right angles to c"}}, "mean_isomer_shift_mm_per_s": 1.64}, "ground_state": {"method": "r²SCAN", "program": "dft", "energy_above_hull_meV_per_atom": 58, "magnetic_order": "none"}, "notes_on_the_results": {"notes": ["By Löwdin's projections, Sn1's valence shell holds 1.36 s and 2.99 p electrons, of which the p orbital along the axis of Vzz holds 1.14 electrons, and the two across it 0.93 each on average; Sn2's valence shell holds 1.37 s and 3.00 p electrons, of which the p orbital along the axis of Vzz holds 1.14 electrons, and the two across it 0.93 each on average; Sn3's valence shell holds 1.43 s and 3.28 p electrons, of which the p orbital along the axis of Vzz holds 1.11 electrons, and the two across it 1.08 each on average. These counts move charge from anions to cations, so they compare only between sites with like neighbours, and to about 0.03 electron. In our tests such counts followed large changes of a gradient, but not always those of about 10%. In a few test crystals an s electron was worth about +3.6 mm/s of shift, and a p electron −0.4."]}, "run_times": {"this_property": ["r²SCAN single point with electric field gradients, 2 runs (10 atoms): 21 s (968 k-points) and 42 s (1,960 k-points) on 16 vCPUs (AMD EPYC).", "r²SCAN single point (10 atoms, 432 k-points): 53 s on 4 vCPUs (AMD EPYC).", "Together these used 20 vCPU-minutes."]}}